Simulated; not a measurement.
{"subject": "A step of wet etching: the Si–N bond of Si(NH₂)₃–NH₂, attacked in water by NH₂OH, by its O, with 3 further water molecules", "context": "The cluster is a free molecule that stands for one site of silicon nitride, with no lattice to hold it. The etchant is met in hydroxylamine strippers. Clusters and etchants are crossed systematically, so this needn't be a workable etch, and one step's rate isn't a film's etch rate.", "cluster_smiles": "N[Si:1](N)(N)[NH2:2]", "etchant_smiles": "[OH:3]N", "numbered_atoms": "1 is the centre, 2 leaves it, and 3 or an atom like it attacks. Protons on N, O, S and halogens are free to move, so the names are of the starting forms.", "total_charge": 0, "method": {"search": "A learned potential (OrbMol-v2), with a correction for the solvent that we fitted to DFT, searched at random for the complexes, intermediates and saddles, with protons passing directly or by way of the other molecules. It kept only paths on which the named etchant breaks the named bond, though a water may bind the centre too, and which leave the cluster's other bonds whole. So an attack by another of the molecules, on another bond or on a capping group may be faster. Most of that search ran on a quicker network that we taught to copy the potential, which then refined the lowest. All structures are closed shells, so no path by way of radicals, or of the solid's own electrons and holes, was searched.", "structures_and_vibrations": "B3LYP-D4 in PySCF, in a C-PCM continuum of water with SMD's radii (but at least 2 Å for metals), then converged the lowest candidates, followed each saddle downhill to both its ends by relaxations in short steps, and gave the vibrations, by differences of its forces. Its basis is def2-SVP on H to F, and def2-TZVP on heavier atoms without the main groups' f functions, with diffuse functions on N, chalcogens and halogens. Every structure, vibration and energy here is from DFT or beyond. ", "energies": "Final energies are single points by PySCF, in the def2-TZVPD basis with density fitting, in SMD's continuum of water at 25 °C, with SMD18's radii for Br and I and at least 2 Å for each metal. Elements past Kr have def2's scalar-relativistic core potentials, and there is no other relativity, no spin–orbit coupling and no counterpoise correction. The second continuum is C-PCM, with 1.2 times the van der Waals radii (1.32 Å for H, and at least 2.4 Å for metals) and no surface tensions. The values in a vacuum are on the same structures. There most ions with two or more negative charges don't bind their last electrons, which only the basis holds in. CCSD(T) is a composite estimate of its basis limit in a vacuum, with ωB97M-V's solvation energy added: Hartree–Fock in quadruple zeta, MP2's correlation extrapolated from triple and quadruple zeta (both by PySCF), and Psi4's DLPNO-CCSD(T) less its local MP2 in triple zeta, with its normal cut-offs, but for a tight one on pairs and looser ones on triples. The bases are jun-cc-pV(n+d)Z for H, B to F and Al to Cl, cc-pwCVnZ for the d block, and aug-cc-pwCVnZ less its highest diffuse shell for the heavier p block, with core potentials from Cu on. The d block's outer cores and the heavier p block's d shells are correlated, and other cores are frozen. On 14 small reactions of ours, the local approximation was 0.014 eV (0.6% of their mean size) from canonical CCSD(T) on average, and at most 0.04 eV (3%), and bound every complex a little too weakly.", "charges_and_bond_orders": "Charges, Wiberg's bond orders (both in intrinsic atomic orbitals) and frontier levels are ωB97M-V's in SMD. Atoms are numbered by their lines in that point's own structure, and angles are in degrees.", "free_energies": "A free energy adds to each method's energy the zero-point and thermal terms of a rigid rotor and harmonic oscillator, with Grimme's free-rotor entropy for soft modes, at 1 mol/L. Each state is the lowest arrangement that was found for it, with no symmetry number or entropy of conformers, so values are for one bond. Changes of conformer and of hydrogen bonds, the moves of protons away from an intermediate's centre or within the reactants' and products' complexes, and a metal's uptake of water are all taken to be fast.", "barriers_and_rates": "The barrier is the largest rise in free energy along the path, from the separate reactants, their complex, or any intermediate that is reached before that rise's top. B3LYP-D4, with estimated thermal terms, judges which minima off the path are so reached. But where such a minimum seemed deep enough to raise the barrier, and its way in lay within about 30 kJ/mol of that top, ωB97M-V at 25 °C settles it for all methods. Every method's barrier is along the path that is lowest by ωB97M-V, which needn't be its own lowest. Rates are Eyring's, with no tunnelling or recrossing. The continuum is that of pure water at 25 °C at every temperature, which is a rough stand-in for a hot or concentrated bath, and its own entropy is counted in the energy. Bringing molecules together costs a gas's entropy here, so a barrier from the separate reactants probably grows too fast with temperature, by roughly 15 kJ/mol in 100 K, and these rates give no reliable activation energy."}, "known_errors": "These calculations missed their check against measurements, in every method. On 31 measured rates of molecules in water, ωB97M-V's barriers are 13 kJ/mol (17%) off on average, which is over a hundredfold in rate. It orders 49 of 53 clearly different pairs of molecules' rates rightly, but its differences are about as far off as the measured ones are large. Against 19 etch rates of Si, Ge and their compounds, each taken as one site's barrier, it's 27 kJ/mol (30%) off, and orders only 16 of 21 clear pairs rightly, so it doesn't predict selectivities. Its 22 activation energies are 30 kJ/mol (51%) too low on average. No molecule tested an oxidation, fluoride's attack on Si, or any bond of Si or Ge but Si–O, and nothing tested HfO₂, ZrO₂, a low-k film or any III–V compound but AlN. For Si–N bonds, ωB97M-V's barriers are 38 kJ/mol (40%) too low on average against six etch rates of silicon nitride, and they wrongly make it faster than silica in dilute HF. In our own tests, three new searches in place of the one, with an earlier and less thorough way of following them up, moved 102 barriers by 4 kJ/mol (6%) on average, 13 of them by over 10, and by at most 26. Converging and vibrating the structures again in a triple-zeta basis on every atom moved 21 smaller cases' barriers by 1.2 kJ/mol (1.4%) on average, and by at most 4. The forces leave out the grid's response. Adding it, on a finer grid, moved 34 structures' free energies by 0.3 kJ/mol on average (0.4% of a typical barrier), and by at most 3.", "separate_reactants": {"about": "The zero of every level is the cluster alone at 1 mol/L, and the etchant together with its waters at 1 mol/L, each in the continuum.", "cluster": {"centre": "Si2", "centre's_charge": 1.73, "centre's_neighbours": [{"atoms": "Si2–N5", "group": "NH₂, which leaves", "length_ang": 1.724, "bond_order": 0.8, "charge": -1.06, "hydrogen_bonds_accepted": 0}, {"atoms": "Si2–N1", "group": "NH₂", "length_ang": 1.724, "bond_order": 0.8, "charge": -1.06, "hydrogen_bonds_accepted": 0, "angle_from_the_leaving_atom": 103}, {"atoms": "Si2–N3", "group": "NH₂", "length_ang": 1.724, "bond_order": 0.8, "charge": -1.06, "hydrogen_bonds_accepted": 0, "angle_from_the_leaving_atom": 103}, {"atoms": "Si2–N4", "group": "NH₂", "length_ang": 1.724, "bond_order": 0.8, "charge": -1.06, "hydrogen_bonds_accepted": 0, "angle_from_the_leaving_atom": 123}], "highest_filled_eV": -9.204, "lowest_empty_eV": 0.841}, "etchant_with_its_waters": {"molecules": "H₃NO + 3 H₂O", "highest_filled_eV": -10.059}}, "mechanism": "associative: the centre takes a new group, and the bond breaks afterwards", "lowest_path_found": [{"point": "the reactants' complex", "molecules": "SiH₈N₄ + H₃NO + 3 H₂O", "free_energy_at_25_C_kJ_per_mol": {"ωB97M-V": 13.6, "PBE0-D3(BJ)": 6.0, "r²SCAN-D4": 6.4, "LC-ωPBE-D3(BJ)": 10.4, "CCSD(T)": 15.9, "ωB97M-V in C-PCM": 28.0}, "energy_without_thermal_terms_by_ωB97M-V_kJ_per_mol": -48.2, "centre": "Si2", "centre's_charge": 1.75, "centre's_neighbours": [{"atoms": "Si2–N5", "group": "NH₂, which leaves", "length_ang": 1.709, "bond_order": 0.83, "charge": -1.05, "hydrogen_bonds_accepted": 0}, {"atoms": "Si2–N1", "group": "NH₂", "length_ang": 1.727, "bond_order": 0.79, "charge": -1.02, "hydrogen_bonds_accepted": 1, "angle_from_the_leaving_atom": 104}, {"atoms": "Si2–N3", "group": "NH₂", "length_ang": 1.744, "bond_order": 0.74, "charge": -1.01, "hydrogen_bonds_accepted": 1, "angle_from_the_leaving_atom": 118}, {"atoms": "Si2–N4", "group": "NH₂", "length_ang": 1.734, "bond_order": 0.78, "charge": -1.01, "hydrogen_bonds_accepted": 1, "angle_from_the_leaving_atom": 104}]}, {"point": "saddle 1", "what": "Between the two ends of its descents, Si2–O6 forms.", "unstable_mode_per_cm": "84i", "that_mode_mostly_changes": ["Si2–O6"], "free_energy_at_25_C_kJ_per_mol": {"ωB97M-V": 63.3, "PBE0-D3(BJ)": 60.3, "r²SCAN-D4": 51.7, "LC-ωPBE-D3(BJ)": 61.8, "CCSD(T)": 68.8, "ωB97M-V in C-PCM": 76.5}, "energy_without_thermal_terms_by_ωB97M-V_kJ_per_mol": 8.2, "centre": "Si2", "centre's_charge": 1.74, "centre's_neighbours": [{"atoms": "Si2–N5", "group": "NH₃, which leaves", "length_ang": 1.845, "bond_order": 0.54, "charge": -0.8, "hydrogen_bonds_accepted": 0}, {"atoms": "Si2–N1", "group": "NH₂", "length_ang": 1.728, "bond_order": 0.8, "charge": -1.06, "hydrogen_bonds_accepted": 0, "angle_from_the_leaving_atom": 106}, {"atoms": "Si2–N3", "group": "NH₂", "length_ang": 1.705, "bond_order": 0.84, "charge": -1.04, "hydrogen_bonds_accepted": 0, "angle_from_the_leaving_atom": 109}, {"atoms": "Si2–N4", "group": "NH₂", "length_ang": 1.709, "bond_order": 0.84, "charge": -1.04, "hydrogen_bonds_accepted": 0, "angle_from_the_leaving_atom": 106}, {"atoms": "Si2–O6", "group": "O(N)", "length_ang": 2.566, "bond_order": 0.14, "charge": -0.65, "hydrogen_bonds_accepted": 2, "angle_from_the_leaving_atom": 72}]}, {"point": "intermediate 1", "what": "an adduct", "molecules": "SiH₁₁N₅O + 3 H₂O", "free_energy_at_25_C_kJ_per_mol": {"ωB97M-V": -0.6, "PBE0-D3(BJ)": -1.8, "r²SCAN-D4": -8.2, "LC-ωPBE-D3(BJ)": -4.4, "CCSD(T)": 1.0, "ωB97M-V in C-PCM": 17.4}, "energy_without_thermal_terms_by_ωB97M-V_kJ_per_mol": -65.7, "note": "It's the same molecule as intermediate 2, but for its conformer and any protons away from the centre, with a like group named as the one that leaves. So no saddle need be crossed between them.", "centre": "Si2", "centre's_charge": 1.72, "centre's_neighbours": [{"atoms": "Si2–N5", "group": "NH₃, which leaves", "length_ang": 2.079, "bond_order": 0.36, "charge": -0.77, "hydrogen_bonds_accepted": 0}, {"atoms": "Si2–N1", "group": "NH₂", "length_ang": 1.768, "bond_order": 0.71, "charge": -1.0, "hydrogen_bonds_accepted": 1, "angle_from_the_leaving_atom": 86}, {"atoms": "Si2–N3", "group": "NH₂", "length_ang": 1.76, "bond_order": 0.72, "charge": -1.0, "hydrogen_bonds_accepted": 1, "angle_from_the_leaving_atom": 86}, {"atoms": "Si2–N4", "group": "NH₂", "length_ang": 1.729, "bond_order": 0.81, "charge": -1.04, "hydrogen_bonds_accepted": 0, "angle_from_the_leaving_atom": 86}, {"atoms": "Si2–O6", "group": "O(N)", "length_ang": 1.762, "bond_order": 0.56, "charge": -0.68, "hydrogen_bonds_accepted": 0, "angle_from_the_leaving_atom": 176}]}, {"point": "saddle 2", "what": "Between the two ends of its descents, Si2–N5 breaks.", "unstable_mode_per_cm": "52i", "that_mode_mostly_changes": ["Si2–N5"], "free_energy_at_25_C_kJ_per_mol": {"ωB97M-V": 3.8, "PBE0-D3(BJ)": 7.6, "r²SCAN-D4": 0.3, "LC-ωPBE-D3(BJ)": 9.7, "CCSD(T)": 6.8, "ωB97M-V in C-PCM": 12.7}, "energy_without_thermal_terms_by_ωB97M-V_kJ_per_mol": -46.0, "centre": "Si2", "centre's_charge": 1.79, "centre's_neighbours": [{"atoms": "Si2–N5", "group": "NH₃, which leaves", "length_ang": 3.111, "bond_order": 0.06, "charge": -0.87, "hydrogen_bonds_accepted": 0}, {"atoms": "Si2–N1", "group": "NH₂", "length_ang": 1.737, "bond_order": 0.75, "charge": -1.02, "hydrogen_bonds_accepted": 1, "angle_from_the_leaving_atom": 77}, {"atoms": "Si2–N3", "group": "NH₂", "length_ang": 1.734, "bond_order": 0.77, "charge": -1.01, "hydrogen_bonds_accepted": 1, "angle_from_the_leaving_atom": 74}, {"atoms": "Si2–N4", "group": "NH₂", "length_ang": 1.715, "bond_order": 0.82, "charge": -1.05, "hydrogen_bonds_accepted": 0, "angle_from_the_leaving_atom": 76}, {"atoms": "Si2–O6", "group": "O(N)", "length_ang": 1.688, "bond_order": 0.65, "charge": -0.64, "hydrogen_bonds_accepted": 1, "angle_from_the_leaving_atom": 175}]}, {"point": "the products' complex", "molecules": "SiH₁₀N₄O₂ + NH₃ + 2 H₂O", "free_energy_at_25_C_kJ_per_mol": {"ωB97M-V": -42.7, "PBE0-D3(BJ)": -41.0, "r²SCAN-D4": -51.0, "LC-ωPBE-D3(BJ)": -42.3, "CCSD(T)": -41.4, "ωB97M-V in C-PCM": -32.7}, "energy_without_thermal_terms_by_ωB97M-V_kJ_per_mol": -111.4, "centre": "Si2", "centre's_charge": 1.75, "centre's_neighbours": [{"atoms": "Si2–N5", "group": "NH₃, which leaves", "length_ang": 3.981, "bond_order": 0, "charge": -0.86, "hydrogen_bonds_accepted": 1}, {"atoms": "Si2–N1", "group": "NH₂", "length_ang": 1.76, "bond_order": 0.71, "charge": -1.01, "hydrogen_bonds_accepted": 1}, {"atoms": "Si2–N3", "group": "NH₂", "length_ang": 1.729, "bond_order": 0.79, "charge": -1.05, "hydrogen_bonds_accepted": 0}, {"atoms": "Si2–N4", "group": "NH₃", "length_ang": 1.98, "bond_order": 0.42, "charge": -0.78, "hydrogen_bonds_accepted": 0}, {"atoms": "Si2–O6", "group": "O(N)", "length_ang": 1.8, "bond_order": 0.52, "charge": -0.65, "hydrogen_bonds_accepted": 1}, {"atoms": "Si2–O8", "group": "OH", "length_ang": 1.686, "bond_order": 0.7, "charge": -0.95, "hydrogen_bonds_accepted": 0}]}], "barrier": {"at_25_C_kJ_per_mol": {"ωB97M-V": 63.3, "PBE0-D3(BJ)": 60.3, "r²SCAN-D4": 51.7, "LC-ωPBE-D3(BJ)": 61.8, "CCSD(T)": 68.8, "ωB97M-V in C-PCM": 76.5}, "range_over_the_methods_kJ_per_mol": 24.8, "that_range_as_percent_of_ωB97M-V's_barrier": 39, "by_ωB97M-V_it_runs": "from the separate reactants to saddle 1", "its_parts_by_ωB97M-V_kJ_per_mol": {"energy_in_a_vacuum": 30.7, "the_continuum": -22.5, "zero_point_energy": 5.0, "thermal_enthalpy": 0.1, "minus_T_times_entropy": 50.0}, "the_same_rise_by_the_structures'_B3LYP-D4_kJ_per_mol": 65.6}, "rates": [{"celsius": 25, "barrier_by_ωB97M-V_kJ_per_mol": 63.3, "log10_of_the_rate_per_second_with_1_mol_per_L_of_etchant": {"ωB97M-V": 1.7, "PBE0-D3(BJ)": 2.2, "r²SCAN-D4": 3.7, "LC-ωPBE-D3(BJ)": 2.0, "CCSD(T)": 0.7, "ωB97M-V in C-PCM": -0.6}, "log10_of_the_dilute_rate_constant_from_the_separate_reactants_by_ωB97M-V_L_per_mol_s": 1.7}, {"celsius": 80, "barrier_by_ωB97M-V_kJ_per_mol": 73.2, "log10_of_the_rate_per_second_with_1_mol_per_L_of_etchant": {"ωB97M-V": 2.0, "PBE0-D3(BJ)": 2.5, "r²SCAN-D4": 3.8, "LC-ωPBE-D3(BJ)": 2.3, "CCSD(T)": 1.2, "ωB97M-V in C-PCM": 0.1}}], "another_path": {"mechanism": "associative: the centre takes a new group, and the bond breaks afterwards", "points": ["the reactants' complex", {"point": "saddle 3", "what": "Between the two ends of its descents, Si2–O6 forms and H19 moves from N7 to N1.", "unstable_mode_per_cm": "83i", "that_mode_mostly_changes": ["Si2–O6"], "free_energy_at_25_C_kJ_per_mol": {"ωB97M-V": 68.2, "PBE0-D3(BJ)": 63.3, "r²SCAN-D4": 54.9, "LC-ωPBE-D3(BJ)": 65.1, "CCSD(T)": 73.3, "ωB97M-V in C-PCM": 87.9}, "energy_without_thermal_terms_by_ωB97M-V_kJ_per_mol": 9.4, "centre": "Si2", "centre's_charge": 1.75, "centre's_neighbours": [{"atoms": "Si2–N5", "group": "NH₂, which leaves", "length_ang": 1.717, "bond_order": 0.82, "charge": -1.05, "hydrogen_bonds_accepted": 0}, {"atoms": "Si2–N1", "group": "NH₃", "length_ang": 1.845, "bond_order": 0.54, "charge": -0.8, "hydrogen_bonds_accepted": 0, "angle_from_the_leaving_atom": 107}, {"atoms": "Si2–N3", "group": "NH₂", "length_ang": 1.724, "bond_order": 0.79, "charge": -1.0, "hydrogen_bonds_accepted": 1, "angle_from_the_leaving_atom": 103}, {"atoms": "Si2–N4", "group": "NH₂", "length_ang": 1.7, "bond_order": 0.86, "charge": -1.03, "hydrogen_bonds_accepted": 0, "angle_from_the_leaving_atom": 104}, {"atoms": "Si2–O6", "group": "O(N)", "length_ang": 2.648, "bond_order": 0.12, "charge": -0.67, "hydrogen_bonds_accepted": 2, "angle_from_the_leaving_atom": 177}], "other_changing_bonds": [{"atoms": "N1–H19", "length_ang": 1.072, "bond_order": 0.71}]}, {"point": "intermediate 2", "what": "an adduct", "molecules": "SiH₁₁N₅O + 3 H₂O", "free_energy_at_25_C_kJ_per_mol": {"ωB97M-V": -0.4, "PBE0-D3(BJ)": -0.6, "r²SCAN-D4": -9.0, "LC-ωPBE-D3(BJ)": -0.4, "CCSD(T)": 0.1, "ωB97M-V in C-PCM": 14.1}, "energy_without_thermal_terms_by_ωB97M-V_kJ_per_mol": -72.3, "note": "It's the same molecule as intermediate 1, but for its conformer and any protons away from the centre, with a like group named as the one that leaves. So no saddle need be crossed between them.", "centre": "Si2", "centre's_charge": 1.72, "centre's_neighbours": [{"atoms": "Si2–N5", "group": "NH₂, which leaves", "length_ang": 1.767, "bond_order": 0.71, "charge": -1.0, "hydrogen_bonds_accepted": 1}, {"atoms": "Si2–N1", "group": "NH₂", "length_ang": 1.731, "bond_order": 0.81, "charge": -1.04, "hydrogen_bonds_accepted": 0, "angle_from_the_leaving_atom": 120}, {"atoms": "Si2–N3", "group": "NH₃", "length_ang": 2.067, "bond_order": 0.37, "charge": -0.77, "hydrogen_bonds_accepted": 0, "angle_from_the_leaving_atom": 85}, {"atoms": "Si2–N4", "group": "NH₂", "length_ang": 1.761, "bond_order": 0.73, "charge": -1.0, "hydrogen_bonds_accepted": 1, "angle_from_the_leaving_atom": 117}, {"atoms": "Si2–O6", "group": "O(N)", "length_ang": 1.773, "bond_order": 0.54, "charge": -0.65, "hydrogen_bonds_accepted": 1, "angle_from_the_leaving_atom": 90}]}, "intermediate 1", "saddle 2", "the products' complex"], "barrier_at_25_C_kJ_per_mol": {"ωB97M-V": 68.2, "PBE0-D3(BJ)": 63.3, "r²SCAN-D4": 54.9, "LC-ωPBE-D3(BJ)": 65.1, "CCSD(T)": 73.3, "ωB97M-V in C-PCM": 87.9}}, "net_reaction": {"about": "That bond's reaction with the neutral reagent, between separate molecules in the continuum with no explicit water, each at 1 mol/L but for water, which is pure. Against eight measured equilibria, ωB97M-V's net reactions are 28 kJ/mol (109%) too favourable for the four in which HF replaces a borate's OH, and 6 (47%) off on average for the rest.", "smiles": "NO + N[Si](N)(N)N >> N + NO[Si](N)(N)N", "free_energy_at_25_C_kJ_per_mol": {"ωB97M-V": -39.0, "PBE0-D3(BJ)": -35.1, "r²SCAN-D4": -40.8, "LC-ωPBE-D3(BJ)": -35.4, "CCSD(T)": -38.3, "ωB97M-V in C-PCM": -39.5}, "energy_without_thermal_terms_by_ωB97M-V_kJ_per_mol": -37.3}, "other_saddles_or_held_points": {"about": "These are the structures' own B3LYP-D4 energies, with no thermal terms, above the reactants' complex. None is on the paths above.", "list": [{"between": ["the reactants' complex", "an adduct"], "is_a_saddle": true, "energy_kJ_per_mol": 57.5, "changing_bonds_ang": ["Si–O 2.38"]}, {"between": ["intermediate 2", "an adduct"], "is_a_saddle": true, "energy_kJ_per_mol": 62.4, "changing_bonds_ang": ["N–H 1.26", "O–H 1.26"]}, {"between": ["intermediate 1", "an adduct"], "is_a_saddle": true, "energy_kJ_per_mol": 66.8, "changing_bonds_ang": ["N–H 1.36", "N–H 1.23"]}]}, "starts_in_the_search": 8880, "series": ["Si–NH₂, with NH₂ or OH on the centre, in which what changes is the number of OH groups on the centre", "Si–NH₂, with NH₂ or F on the centre, in which what changes is the number of F groups on the centre", "Si–NH₂, with NH₂ or NHSiH₃ on the centre, in which what changes is the number of NHSiH₃ groups on the centre", "Si(NH₂)₃ bound to N, in which what changes is the group that leaves", "Si(NH₂)₃–NH₂ with each etchant"], "structures_ang": {"the separate cluster": ["N -1.198 -1.166 0.421", "Si 0.000 -0.001 -0.001", "N 0.064 1.573 0.702", "N -0.334 0.322 -1.661", "N 1.466 -0.730 0.536", "H -1.166 -1.616 1.333", "H -2.162 -1.032 0.125", "H -0.646 2.262 0.464", "H 0.356 1.682 1.670", "H -0.529 -0.448 -2.296", "H 0.169 1.063 -2.143", "H 2.333 -0.197 0.517", "H 1.647 -1.711 0.332"], "the reactants' complex": ["N -0.297 2.081 1.615", "Si 0.572 0.828 0.805", "N -0.204 -0.634 1.356", "N 2.266 0.538 1.038", "N 0.455 1.236 -0.850", "O -1.611 -1.670 -0.763", "N -2.525 -0.647 -1.166", "O 2.818 -1.683 -0.635", "O -3.007 1.506 0.639", "O 0.655 -2.006 -2.410", "H -0.089 3.046 1.358", "H -0.403 2.018 2.628", "H 0.398 -1.423 1.592", "H -0.914 -0.535 2.082", "H 2.906 1.268 0.721", "H 2.563 0.217 1.960", "H -0.150 -1.886 -1.860", "H 0.957 0.683 -1.541", "H -1.126 -1.289 0.033", "H -3.406 -1.133 -1.356", "H -2.825 0.750 0.024", "H 3.635 -1.499 -1.122", "H -2.191 -0.307 -2.074", "H -0.437 1.546 -1.228", "H 2.679 -0.886 -0.055", "H -2.122 1.756 0.992", "H 1.404 -1.877 -1.786"], "saddle 1": ["N 0.815 2.597 -1.406", "Si 0.136 1.120 -0.821", "N -0.546 1.600 0.667", "N -0.648 0.502 -2.209", "N 1.568 0.003 -0.496", "O -0.790 -1.077 0.128", "N -0.093 -2.164 -0.484", "O -3.320 -1.102 -0.416", "O -0.071 -1.270 2.599", "O 2.265 0.090 2.338", "H 1.258 2.621 -2.322", "H 1.311 3.210 -0.763", "H -1.081 0.961 1.243", "H -0.861 2.562 0.769", "H -0.951 1.160 -2.923", "H -1.270 -0.296 -2.148", "H 2.345 0.176 -1.140", "H 1.931 0.100 0.473", "H 1.253 -0.999 -0.607", "H -0.632 -2.459 -1.305", "H -0.123 -2.961 0.161", "H -2.324 -1.087 -0.203", "H -3.448 -0.373 -1.040", "H -0.401 -1.168 1.635", "H -0.735 -0.828 3.148", "H 1.428 -0.412 2.524", "H 2.981 -0.507 2.598"], "intermediate 1": ["N 0.217 1.048 -1.355", "Si 0.194 0.677 0.373", "N -0.446 -0.897 0.833", "N 0.441 1.917 1.553", "N -1.789 1.298 0.323", "O 1.888 0.213 0.512", "N 2.358 -0.842 -0.331", "O -0.977 -0.815 3.572", "O 0.853 -2.676 -1.889", "O -1.185 -0.910 -2.713", "H 1.148 1.106 -1.767", "H -0.297 1.879 -1.648", "H 0.209 -1.669 0.718", "H -1.339 -1.188 0.437", "H -0.315 2.367 2.059", "H 1.305 1.933 2.088", "H -1.884 2.298 0.123", "H -2.263 1.134 1.216", "H -2.334 0.806 -0.391", "H 3.005 -0.404 -0.996", "H 2.953 -1.418 0.272", "H -0.569 0.005 3.888", "H -0.772 -0.832 2.592", "H 1.328 -2.019 -1.315", "H 0.102 -2.157 -2.250", "H -0.673 -0.177 -2.250", "H -1.159 -0.680 -3.653"], "saddle 2": ["N 0.239 0.384 -1.336", "Si 0.176 0.853 0.335", "N -0.928 -0.189 1.171", "N 0.048 2.525 0.693", "N -2.665 1.605 -0.685", "O 1.647 0.381 1.014", "N 2.783 1.000 0.369", "O 0.752 -2.393 -1.518", "O -1.547 -2.681 0.049", "O 2.241 -2.371 0.870", "H 0.906 0.919 -1.895", "H -0.664 0.432 -1.809", "H -0.635 -0.412 2.125", "H -1.875 0.188 1.215", "H -0.661 3.078 0.217", "H 0.910 3.058 0.791", "H -2.557 2.303 -1.425", "H -3.180 0.827 -1.103", "H -3.294 2.022 0.007", "H 3.344 0.213 0.027", "H 3.321 1.406 1.140", "H -0.066 -2.681 -1.055", "H 0.650 -1.403 -1.514", "H -1.465 -3.328 0.765", "H -1.305 -1.804 0.465", "H 2.035 -1.438 1.083", "H 1.791 -2.492 0.003"], "the products' complex": ["N -0.580 -0.487 1.240", "Si -0.928 -0.290 -0.474", "N 0.240 0.411 -1.539", "N -0.114 -2.064 -0.808", "N 2.636 -1.916 0.237", "O -1.673 1.304 -0.097", "N -2.663 1.756 -1.023", "O -2.346 -0.907 -1.146", "O 1.765 0.951 1.709", "O 0.114 3.131 0.858", "H -3.303 2.334 -0.473", "H -1.219 -0.012 1.875", "H 1.047 -0.087 -1.903", "H 0.391 1.415 -1.545", "H -0.101 -2.286 -1.807", "H 0.875 -2.110 -0.462", "H 1.938 0.906 2.661", "H 2.955 -2.634 0.891", "H 3.368 -1.822 -0.470", "H -2.195 2.398 -1.671", "H -0.396 -1.421 1.601", "H 0.787 2.511 1.208", "H -2.937 -0.144 -1.324", "H 0.942 0.395 1.570", "H 2.608 -1.033 0.755", "H -0.575 2.521 0.493", "H -0.636 -2.819 -0.355"], "saddle 3": ["N -0.085 -0.347 1.693", "Si 0.431 1.094 0.664", "N 1.433 0.492 -0.604", "N -0.938 2.092 0.523", "N 1.528 2.013 1.613", "O -1.174 -0.453 -0.765", "N -2.198 -0.894 0.125", "O 0.166 -2.704 -1.174", "O -2.125 0.993 -2.674", "O 2.627 -1.935 0.172", "H -0.171 -0.096 2.684", "H 0.576 -1.130 1.642", "H 0.956 0.101 -1.414", "H 2.161 1.137 -0.913", "H -0.826 3.099 0.615", "H -1.713 1.846 -0.082", "H 2.480 1.681 1.755", "H 1.200 2.514 2.436", "H -1.037 -0.704 1.352", "H -2.994 -0.252 0.044", "H -2.542 -1.804 -0.203", "H 1.028 -2.576 -0.732", "H -0.314 -1.830 -1.037", "H -1.754 0.390 -1.935", "H -2.463 0.387 -3.348", "H 2.314 -1.029 -0.094", "H 3.435 -2.085 -0.342"], "intermediate 2": ["N -2.307 -1.017 -0.844", "Si -0.779 -0.401 -0.312", "N -0.042 -2.322 -0.507", "N -0.261 -0.474 1.370", "N 0.450 0.042 -1.502", "O -1.289 1.295 -0.213", "N -2.271 1.591 0.793", "O 0.822 2.967 0.448", "O 2.192 0.830 1.724", "O 3.111 -0.058 -0.760", "H -3.136 -0.434 -0.776", "H -2.555 -2.001 -0.800", "H -0.121 -2.679 -1.464", "H 0.950 -2.369 -0.259", "H -0.527 -2.997 0.093", "H -0.834 0.120 1.971", "H 2.137 -0.051 -1.019", "H 0.352 0.993 -1.859", "H -1.932 2.444 1.249", "H 3.361 -0.994 -0.757", "H -3.107 1.883 0.277", "H 1.386 2.326 0.934", "H -0.191 -1.388 1.814", "H 1.327 0.334 1.635", "H 0.070 2.408 0.143", "H 2.689 0.526 0.932", "H 0.502 -0.577 -2.311"]}, "run_times": ["search by a learned potential (OrbMol-v2) plus a model of solvation (27 atoms): 1,040 s on 32 vCPUs (AMD EPYC).", "convergence of saddles, with the descents to their ends, by B3LYP-D4 in C-PCM water, in PySCF, 6 runs (27 atoms): 332 to 682 s each on 8 vCPUs (AMD EPYC, Intel Xeon).", "relaxation of the lowest candidates by B3LYP-D4 in C-PCM water, in PySCF, 5 runs (27 atoms): 44 to 402 s each on 8 vCPUs (AMD EPYC, Intel Xeon).", "vibrations by B3LYP-D4 in C-PCM water, in PySCF, 7 runs (27 atoms): 552 to 882 s each on 16 vCPUs (AMD EPYC, Intel Xeon).", "def2-TZVPD single points in PySCF, in four functionals in SMD water, and in ωB97M-V also in C-PCM and a vacuum, 15 runs (4 to 27 atoms): 14 to 1,020 s each on 4 vCPUs (AMD EPYC).", "search by a learned potential (OrbMol-v2) plus a model of solvation, 3 runs (13 to 14 atoms): 127 to 363 s each on 16 vCPUs (AMD EPYC).", "relaxation of the lowest candidates by B3LYP-D4 in C-PCM water, in PySCF, 5 runs (4 to 14 atoms): 19 to 211 s each on 4 vCPUs (AMD EPYC, Intel Xeon).", "vibrations by B3LYP-D4 in C-PCM water, in PySCF, 5 runs (4 to 14 atoms): 12 to 307 s each on 4 vCPUs (AMD EPYC, Intel Xeon).", "search by a learned potential (OrbMol-v2) plus a model of solvation, 2 runs (4 to 5 atoms): 14 to 72 s each on 4 vCPUs (AMD EPYC)."]}